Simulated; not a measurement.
{"formula": "Ba5Mn3O12F", "space_group": "P6_3/m", "property": "refractive index and optical absorption", "method": {"name": "r²SCAN+U by independent particles, moved to HSE06's gap, without excitons, local fields, phonons or spin–orbit coupling", "program": "dft", "known_error": "We have no test on magnets, and in our tests on 54 other crystals with direct gaps over 1.2 eV, it missed the refractive index measured below the gap by 3% on average."}, "notes": ["In a magnet one shift for all transitions is crude, and those within an ion's own shell, which colour many such crystals, are missing.", "The onsets share the error of HSE06's gap. In our tests on 44 magnetic insulators of 3d metals, HSE06 missed the measured gap, mostly an edge of absorption, by 0.7 eV on average, and was usually too wide.", "The remaining notes are on the crystal's structure and ground state.", "In our tests on oxides, the gap in r²SCAN with a U missed measured ones by 0.5 eV on average, and was about as often too wide as too narrow.", "r²SCAN+U can choose the wrong magnetic order, or give one to a crystal that really has none."], "caution": "Some of these results are doubtful; see the notes after them.", "structure": {"cell": {"a": 10.369, "c": 7.874}, "sites": [["Ba", "4f", "1/3", "2/3", 0.0013], ["Ba", "6h", 0.2566, 0.0166, 0.25], ["Mn", "6h", 0.0335, 0.6325, 0.25], ["O", "6h", 0.1248, 0.5351, 0.25], ["O", "6h", 0.4811, 0.3276, 0.25], ["O", "12i", 0.0919, 0.7449, 0.0781], ["F", "2a", 0, 0, 0.25]], "relaxed_in": "r²SCAN+U (U = 1.7 eV on Mn)", "starting_structure": "a calculated one from the Materials Project"}, "values": {"refractive_index_at_long_wavelengths": 1.89, "electronic_permittivity": 3.57, "refractive_index_at_589_nm": 1.94, "refractive_index_at_589_nm_by_polarisation": {"across c": 1.94, "along c": 1.95}, "birefringence_at_long_wavelengths": 0.004, "birefringence_at_589_nm": 0.007, "abbe_number": 23, "onset_of_direct_absorption_at_1_per_μm_eV": 3.65, "onset_above_band_gap_eV": 0.01, "onset_of_direct_absorption_at_10_per_μm_eV": 3.86, "direct_absorption_at_589_nm_per_μm": 0, "efficiency_of_an_ideal_solar_cell_0.5_μm_thick_by_direct_absorption_percent": 0.7}, "ground_state": {"method": "r²SCAN+U", "program": "dft", "energy_above_hull_meV_per_atom": 0, "magnetic_order": "ferrimagnetic", "kind_of_order_is_decided_in_this_method": false}, "notes_on_the_results": {"notes": ["Every transition is moved up by 1.42 eV, which makes the least direct gap 3.64 eV, as in HSE06. That is also its band gap.", "The transition across r²SCAN+U's least direct gap, at Γ, is weak: its Kane energy 2|p|²/m is 0.16 eV, as a mean over polarisations (0.00 across c and 0.49 along c). That is summed over the 2 transitions within about 0.03 eV of the lowest. The first transition at that point whose mean Kane energy is 1 eV or more lies 2.13 eV higher.", "Some polarisation reaches 1 per μm at 3.64 eV, and at 3.76 eV all of them do, a spread of 0.12 eV. By axis, it is first reached at 3.76 eV across c and 3.64 eV along c.", "Up to 11 eV, the mean ε₂, smoothed by 0.1 eV, has peaks of 1.7 at 4.1 eV, 4.5 at 6.5 eV, 5.3 at 7.6 eV and 5.0 at 8.6 eV.", "The order of its spins splits polarisations that the given structure makes alike, so the spread of the onsets is unsure, and the birefringence may owe something to that order.", "The remaining notes are on the crystal's structure and ground state.", "The magnetic order is undecided, since the lowest states are too close to rank with confidence."]}, "run_times": {"this_property": ["HSE06 single point with band energies (42 atoms, 12 k-points, bands at 5 k-points, spin-polarised): 2.1 min on 32 vCPUs (AMD EPYC).", "r²SCAN+U single point with independent-particle optics (42 atoms, 80 k-points, 402 bands, k·p interpolation between the k-points, spin-polarised): 9.2 min on 16 vCPUs (AMD EPYC).", "r²SCAN+U single point with independent-particle optics (42 atoms, 80 k-points, 1 k-point for the optics, 144 empty bands, spin-polarised): 7.7 min on 16 vCPUs (AMD EPYC).", "Together these used 5.6 vCPU-hours."]}}